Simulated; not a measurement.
{"formula": "CuI", "space_group": "F-43m", "property": "the electronic and static permittivities, Born charges and optical vibrations at Γ", "method": {"name": "the dielectric response, starting from the crystal as relaxed in BLYP", "program": "our DFT code", "run_in": "BLYP", "as_run": ["Our DFT code calculated the response to a field and the vibrations at Γ by perturbation theory in BLYP, for the relaxed crystal. The k-mesh may be coarse for the vibrations. It wasn't refined further, since a small error in their forces would change the static permittivity by under 4%."], "by_quantity": ["birefringence: BLYP, of the electrons alone, at long wavelengths; in size", "refractive index: BLYP, of the electrons alone, at long wavelengths"], "in_general": "Perturbation theory gives the electronic permittivity and, except in most magnets, the Born charges. Where it can't take the ground state's functional, another stands in. Harmonic vibrations give the ions' part. Against measurements, r²SCAN's electronic permittivity was typically 5% off (HSE06's 2%), at worst 31% high or 66% low, and the top frequency 3%. Across 120 crystals, r²SCAN's static permittivity was typically 4% off below 20, and 21% above. Our DFT code gives the electrons' response and force constants. A repeat uses VASP. Our own scripts take slopes where runs give only forces or Berry phases, impose symmetry and sum rules, find the modes, and apply Gonze and Lee's formulas.", "caveats": ["In our tests r²SCAN's ε∞ was 7% above measurement in GaAs, but 29% in Cu₂O, whose band edge has d states."]}, "notes": ["Our DFT code calculated the response to a field and the vibrations at Γ by perturbation theory in BLYP, for the relaxed crystal. The k-mesh may be coarse for the vibrations. It wasn't refined further, since a small error in their forces would change the static permittivity by under 4%."], "caution": "Some of these results are doubtful; see the notes after them.", "structure": {"cell": {"a": 6.251}, "sites": [["Cu", "4a", 0, 0, 0], ["I", "4c", 0.25, 0.25, 0.25]], "relaxed_in": "BLYP", "starting_structure": "a measured one from the Crystallography Open Database"}, "values": {"electronic_permittivity": 6.11, "static_permittivity": 9.4, "refractive_index": 2.471, "birefringence": 0, "lowest_optical_vibration_at_Γ_in_cm⁻¹": 97, "highest_vibration_at_Γ_without_the_longitudinal_shift_in_cm⁻¹": 97, "highest_vibration_at_Γ_with_the_longitudinal_shift_in_cm⁻¹": 120}, "notes_on_the_results": {"notes": ["Electronic permittivity ε∞, with the ions held: 6.11. Well below the gap and above the vibrations, the mean gives a refractive index of 2.471. In BLYP, whose gaps are usually too narrow, the least direct gap is only 0.93 eV, so the index and the figures that follow from it may be too large. In our tests r²SCAN's ε∞ was 7% above measurement in GaAs, but 29% in Cu₂O, whose band edge has d states.", "Born charges in e, as means over directions: Cu +1.26, I −1.26.", "Static permittivity, with the ions free and the cell held: 9.37. The ions' part comes from the vibration at 97 cm⁻¹, whose kinetic energy is 67% Cu and 33% I.", "Optical vibrations at Γ, without the longitudinal shift, in cm⁻¹: 97* (×3). Those marked * are infrared-active. With the field that a long polar wave brings, the highest frequency in any direction is 120 cm⁻¹."], "on_the_method": {"caveats": ["In BLYP, whose gaps are usually too narrow, the least direct gap is only 0.93 eV, so the index and the figures that follow from it may be too large."]}}, "run_times": {"this_calculation": ["Our DFT code, BLYP DFPT Γ-point phonons, permittivity and Born charges with their ground state (2 atoms, 7×7×7 k-mesh, 8×8×8 k-mesh for the field's response in a reduced basis): 23 s on 4 vCPUs (Intel Xeon)."]}}